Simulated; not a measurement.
{"formula": "C6H16N2O6", "space_group": "P2_1", "property": "refractive index and optical absorption", "method": {"name": "r²SCAN+rVV10 by independent particles, moved to HSE06's gap, without excitons, local fields, phonons or spin–orbit coupling", "program": "dft", "known_error": "In our tests on three crystals of molecules or rare-gas atoms the refractive index was 6 to 9% too high, partly because their relaxed cells are denser than the measured ones."}, "notes": ["The onsets rest on HSE06's gap, which is too narrow in such crystals, and leave out excitons, which lower a real edge and so take back much of that error, or reverse it. In our two tests, that gap lay 0.3 and 0.4 eV above the measured edge of absorption.", "Coordinates of k are in the reciprocal axes of the conventional cell.", "The remaining notes are on the crystal's structure and ground state.", "In a crystal of molecules, the gap in r²SCAN+rVV10 was typically 35 to 45% narrower than by G₀W₀ in our tests."], "values": {"refractive_index_at_long_wavelengths": 1.55, "electronic_permittivity": 2.41, "refractive_index_at_589_nm": 1.56, "refractive_index_at_589_nm_by_polarisation": {"along a": 1.53, "along b": 1.55, "perpendicular to the ab plane": 1.6}, "birefringence_at_long_wavelengths": 0.065, "birefringence_at_589_nm": 0.07, "abbe_number": 65, "onset_of_direct_absorption_at_1_per_μm_eV": 6.27, "onset_above_band_gap_eV": 0.79, "onset_of_direct_absorption_at_10_per_μm_eV": 6.75, "direct_absorption_at_589_nm_per_μm": 0, "efficiency_of_an_ideal_solar_cell_0.5_μm_thick_by_direct_absorption_percent": 0.0}, "structure": {"cell": {"a": 5.578, "b": 12.987, "c": 6.822, "beta": 103.89}, "sites": [["C", "2a", 0.111, 0, 0.2713], ["C", "2a", 0.112, 0.5512, 0.6834], ["C", "2a", 0.1039, 0.321, 0.2721], ["C", "2a", 0.2961, 0.7195, 0.2569], ["C", "2a", 0.2814, 0.2565, 0.1741], ["C", "2a", 0.3281, 0.8354, 0.2774], ["H", "2a", 0.0194, 0.8603, 0.3882], ["H", "2a", 0.0375, 0.3619, 0.865], ["H", "2a", 0.0646, 0.6318, 0.6456], ["H", "2a", 0.1395, 0.025, 0.1261], ["H", "2a", 0.1554, 0.5146, 0.5503], ["H", "2a", 0.1879, 0.6976, 0.1075], ["H", "2a", 0.2085, 0.6893, 0.3715], ["H", "2a", 0.2746, 0.019, 0.389], ["H", "2a", 0.29, 0.9333, 0.7764], ["H", "2a", 0.4068, 0.8664, 0.1582], ["H", "2a", 0.348, 0.1972, 0.5751], ["H", "2a", 0.3754, 0.2017, 0.8264], ["H", "2a", 0.4489, 0.8548, 0.4238], ["H", "2a", 0.4342, 0.5981, 0.8258], ["H", "2a", 0.441, 0.4616, 0.1114], ["H", "2a", 0.4594, 0.0929, 0.7211], ["O", "2a", 0.0277, 0.8873, 0.8352], ["O", "2a", 0.1067, 0.2984, 0.4522], ["O", "2a", 0.2651, 0.2726, 0.9892], ["O", "2a", 0.318, 0.5456, 0.8529], ["O", "2a", 0.4196, 0.1927, 0.2831], ["O", "2a", 0.4475, 0.9609, 0.7552], ["N", "2a", 0.0882, 0.8863, 0.2659], ["N", "2a", 0.4555, 0.1732, 0.7132]], "relaxed_in": "r²SCAN+rVV10", "starting_structure": "a measured one from the Crystallography Open Database"}, "ground_state": {"method": "r²SCAN+rVV10", "program": "dft", "energy_above_hull_meV_per_atom": 116, "magnetic_order": "none"}, "notes_on_the_results": {"notes": ["Every transition is moved up by 1.32 eV, which makes the least direct gap 5.52 eV, as in HSE06. The band gap in HSE06 is 5.48 eV, and without phonons nothing is absorbed between the two.", "The transition across r²SCAN+rVV10's least direct gap, at the zone-boundary point k = (0.5, 0, 0), is forbidden or nearly so: its Kane energy 2|p|²/m is under 0.01 eV. The first transition at that point whose mean Kane energy is 1 eV or more lies 1.28 eV higher.", "Direct absorption that is under 1 per μm, but can still matter in a thick piece, begins at the least direct gap of 5.52 eV.", "Some polarisation reaches 1 per μm at 6.26 eV, and at 6.75 eV all of them do, a spread of 0.49 eV. The first polarisation lies nearly perpendicular to the ab plane and the last at 18° from a, 76° apart. In between, the strongest absorption falls back to 0.00 per μm, at 6.49 eV.", "Up to 13 eV, the mean ε₂, smoothed by 0.1 eV, has peaks of 2.1 at 7.0 eV, 1.4 at 9.5 eV and 1.5 at 10.3 eV."]}, "run_times": {"this_property": ["HSE06 single point with band energies (60 atoms, 12 k-points, bands at 6 k-points): 18 s on 16 vCPUs (Intel Xeon).", "r²SCAN+rVV10 single point with independent-particle optics (60 atoms, 40 k-points, 214 bands, k·p interpolation between the k-points): 30 s on 16 vCPUs (AMD EPYC).", "r²SCAN+rVV10 single point with independent-particle optics (60 atoms, 40 k-points, 1 k-point for the optics, 85 empty bands): 44 s on 16 vCPUs (Intel Xeon).", "Together these used 25 vCPU-minutes."]}}